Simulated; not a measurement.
{"series": "Guests put into the same voids of amorphous WSi₂, in which only the guest changes", "guest": "Ru", "host": "amorphous WSi₂", "what": "One extra Ru atom, put in turn into each cell's roomiest void and the roomiest that lies 4.5 Å or more from that, and the lowest way that was found out of the place in which it comes to rest. That can be the site of a host atom, which it has pushed away. These are single hops, often uphill or with neighbours moving too, and not a path across the film.", "method": "Plane-wave PAW DFT in our DFT code, in neutral cells at the host's own lattice, with a Gaussian smearing of 0.1 eV and no vibrational terms. r²SCAN relaxed the atoms to about 0.025 eV/Å, and ran climbing-image elastic bands to 0.06, at the one k-point (¼, ¼, ¼) and without the program's default test that a top has only one unstable direction. Its energies are single points with a search for lower electronic states, on a shifted 2×2×2 mesh, with a smooth cutoff centred on 510 eV, and are extrapolated to no smearing. PBEsol and RPBE have the same structures, scaled to the host's volume in that functional, with no relaxation or search of their own, so a very low barrier can come out negative. They start from r²SCAN's state, or for a foreign guest from V to Ni afresh, with a moment on it.", "search": "The learned potential PET-MAD-S 1.6 let the guest fall, up to six times, to any lower state that it found within 2 Å or behind a barrier under 0.3 eV. It then pulled it in up to 16 directions until it rested in a well 2 Å or more away, and relaxed up to six of those paths. r²SCAN ran up to four of the lowest. From r²SCAN's start, another learned potential then made bands to up to 32 points around the guest, and r²SCAN ran up to three of the lowest. Where r²SCAN met a lower start, both searches proposed again from there, for up to six rounds in all. r²SCAN's lowest band from the last start that moves the guest 1.8 Å or more is given, with any that ends in a well preferred. In 2 of the voids a like guest's result pointed to a much lower path or site, so its path, or its whole structure with this guest in its place, was tried too, with more rounds from any lower start. ", "definitions": "The solution energy is the cell's with the guest, less the host's and that of an atom of the guest's element. Where the host relaxed to a lower state once the guest was taken out, that state is the reference (host_settled_by_eV). The barrier is the path's top over its start, and the top over the element is the sum of those two. Any settling of the glass along the path counts in its top and end. An element's reference is its crystal, relaxed in each functional: hexagonal close-packed Ru. A rate is (kT/h) exp(−barrier/kT), with that prefactor assumed, for a guest that is already at the start. It ignores the hop back, and so is no rate of diffusion. Neighbours lie within 0.45 Å of the sum of the two covalent radii. Charges and volumes are Bader's, and are null where the program warned of unstable basins at or beside the guest, and for Be, whose charges proved erratic. Moments are Hirshfeld's, and in a host that is otherwise no magnet a small one on the cell alone may be an artefact. atoms_near lists those within 3.6 Å of the guest, by their x, y and z from it in Å. band is at the one k-point, and gives each image's distance of the guest from its start in Å, and its energy in eV. Of the other bands, an unfinished one was usually stopped as too high, so its top is no saddle, and one to no well ends under 0.05 eV below its top. band's_warnings are the program's own codes. estimated_change_at_a_relaxed_volume_eV comes from the pressures and the bulk modulus, and isn't included in any value.", "lab_check": "This missed its check. It rests on three loose measurements of Cu's activation energy, with a mark of 25% on average. The last probably includes the energy of solution, and our mean top over the element is 58% under it. We found no value that we could use for amorphous Ta–N, Ta–Si–N, Ti–Si–N, W–N or a carbide. In 32 scored cases in metallic glasses the same barrier was on average 53% off, and too low in all. So these single hops' barriers and rates shouldn't be taken for those of long-range diffusion. No solution energy was checked.", "known_errors": "Sites differ, so in nitrides and carbides a case's mean solution energy has a standard error of about 0.24 eV (34% of its typical size), and its mean barrier one of 0.23 eV (18%). In other hosts those are 0.16 eV (26%) and 0.18 eV (16%). A missed path leaves a barrier too high, and a missed site leaves a solution energy too high and usually its barrier too low. A settling of the glass that no run exposed counts as binding, and leaves a solution energy too low. The later rounds of the search lowered the first round's top by over 0.1 eV in 161 of 791 voids. In 5% of hops the motion across the top is chiefly the host's, so the barrier of the guest's own step may differ. In 15 cases, a search twice as hard from another seed moved 90 solution energies by a mean of 0.24 eV (31% of their mean size): 22 down and 14 up by over 0.1 eV, and at worst by 2.0. It moved 88 barriers by a mean of 0.29 eV (22% of their mean size): 22 down and 24 up by over 0.1 eV, and at worst by 2.5. It moved those 15 cases' mean barriers by a mean of 0.16 eV (12% of their mean size). Going from the one k-point to the mesh moved 1309 barriers of voids and vacancies by a mean of 0.05 eV (5% of their mean size), and a 3×3×3 mesh then moved 16 voids' barriers by a mean of 0.02 eV (1% of their mean size). VASP's r²SCAN, on the same structures, differed from 23 barriers by a mean of 0.005 eV (0.5% of their mean size). The test of a top's order left 13 voids' barriers unchanged, 12 of them in metallic glasses. Three more, in trial cells of nitrides, gave no comparison, as the repeat found a lower start. No larger cell was tried.", "the_host": {"cells": "3 periodic cells with no surface, chosen from four or five for a low energy and no strong Bragg peak, though so small a cell can be partly ordered or demixed. Learned potentials quenched them from the melt (NEP89, under 1 GPa, at about 2 and 10 K/ps). The learned PET-MAD-S 1.6 annealed each briefly and kept whichever of 580 or more local disturbances, swaps of unlike atoms among them, lowered it, and r²SCAN relaxed it to about zero stress. Such a glass can still settle further, and a deposited film can be more porous, less pure or crystalline.", "atoms_in_a_cell": {"Si": 72, "W": 36}, "in_r²SCAN_without_spin": {"density_g_cm3": 9.02, "one_cell's_rough_bulk_modulus_GPa": 180, "states_at_the_Fermi_level_per_eV_and_atom": 0.32, "mean_Bader_charges_e": {"Si": -0.1, "W": 0.2}}}, "over_the_voids": {"solution_energy_eV": {"count": 6, "mean": {"r²SCAN": -1.52, "PBEsol": -1.51, "RPBE": -1.39}, "r²SCAN's_range": [-2.32, -0.53], "r²SCAN's_standard_error": 0.28, "methods'_agreement_beyond_0.05_eV": {"on_each_member's_sign": {"agree": 6, "disagree": 0}, "on_each_pair's_order": {"agree": 13, "disagree": 0, "too_close_to_tell": 2}}}, "barrier_eV": {"count": 6, "mean": {"r²SCAN": 1.37, "PBEsol": 1.39, "RPBE": 1.28}, "r²SCAN's_range": [0.56, 1.99], "r²SCAN's_standard_error": 0.23, "methods'_agreement_beyond_0.05_eV": {"on_each_member's_sign": {"agree": 6, "disagree": 0}, "on_each_pair's_order": {"agree": 14, "disagree": 0, "too_close_to_tell": 1}}}, "top_over_the_element_eV": {"count": 6, "mean": {"r²SCAN": -0.15, "PBEsol": -0.12, "RPBE": -0.11}, "r²SCAN's_range": [-0.75, 0.08], "r²SCAN's_standard_error": 0.14, "methods'_agreement_beyond_0.05_eV": {"on_each_member's_sign": {"agree": 3, "disagree": 0, "too_close_to_tell": 3}, "on_each_pair's_order": {"agree": 10, "disagree": 0, "too_close_to_tell": 5}}}}, "voids": [{"cell": 1, "solution_energy_eV": {"r²SCAN": -0.53, "PBEsol": -0.54, "RPBE": -0.46}, "barrier_eV": {"r²SCAN": 0.56, "PBEsol": 0.74, "RPBE": 0.6}, "top_over_the_element_eV": {"r²SCAN": 0.03, "PBEsol": 0.2, "RPBE": 0.13}, "end_over_start_eV": {"r²SCAN": 0.33, "PBEsol": 0.65, "RPBE": 0.45}, "log10_of_the_hop's_rate_per_s": {"100 °C": {"r²SCAN": 5.3, "PBEsol": 2.9, "RPBE": 4.8, "spread": 2.4}, "400 °C": {"r²SCAN": 8.9, "PBEsol": 7.6, "RPBE": 8.7, "spread": 1.3}}, "in_r²SCAN": {"start's_distance_from_the_void_Å": 0.7, "at_the_start": {"neighbours": {"Si": {"count": 8, "shortest_Å": 2.37, "mean_Å": 2.62}, "W": {"count": 6, "shortest_Å": 3.04, "mean_Å": 3.24}}, "charge_e": -0.64, "volume_Å³": 16.8, "moment_μB": 0.0, "atoms_near": "Si -2.08 -0.99 0.57; Si 1.68 -0.92 1.49; Si -1.76 0.43 -1.60; Si 0.85 -2.22 -0.70; Si -0.87 -0.22 2.63; Si 1.00 2.59 -0.41; Si 1.38 0.53 -2.40; Si -0.09 2.05 2.02; W 2.35 1.40 1.32; W 2.98 -0.71 -0.84; W -2.51 1.41 1.52; W -0.32 -2.49 2.09; W -1.63 -2.01 -2.00; Si -1.35 3.10 0.00; W -0.49 2.43 -2.40"}, "host_atoms_displaced_over_1_Å_at_the_start": {}, "rise_in_the_cell's_pressure_on_insertion_GPa": 0.62, "estimated_change_at_a_relaxed_volume_eV": {"solution_energy": -0.01, "barrier": -0.07}, "at_the_top": {"neighbours": {"Si": {"count": 5, "shortest_Å": 2.25, "mean_Å": 2.37}, "W": {"count": 5, "shortest_Å": 2.71, "mean_Å": 3.05}}, "charge_e": -1.15, "volume_Å³": 18.2, "moment_μB": 0.0}, "moving_most_across_the_top": "the guest", "at_the_end": {"neighbours": {"Si": {"count": 5, "shortest_Å": 2.31, "mean_Å": 2.39}, "W": {"count": 6, "shortest_Å": 2.72, "mean_Å": 3.06}}, "charge_e": -0.93, "volume_Å³": 17.2, "moment_μB": 0.0}, "jump_Å": 2.71, "neighbours_left_behind": 8, "other_atoms_that_moved_over_1_Å": ["Si 1.6", "Si 1.2"], "band": [[0.0, 0.0], [0.3, 0.17], [1.1, 0.38], [1.5, 0.17], [1.8, 0.36], [2.0], [2.7, 0.38]], "other_bands'_tops_eV": ["0.67", "0.83", "1.04 (unfinished)", "1.31 (unfinished)", "1.87 (unfinished)", "1.88 (unfinished)"], "moved_with_spin": false, "rise_in_the_cell's_pressure_from_start_to_top_GPa": 1.07}}, {"cell": 1, "solution_energy_eV": {"r²SCAN": -1.76, "PBEsol": -1.75, "RPBE": -1.62}, "barrier_eV": {"r²SCAN": 1.78, "PBEsol": 1.55, "RPBE": 1.52}, "top_over_the_element_eV": {"r²SCAN": 0.03, "PBEsol": -0.2, "RPBE": -0.1}, "end_over_start_eV": {"r²SCAN": 1.31, "PBEsol": 1.25, "RPBE": 1.19}, "log10_of_the_hop's_rate_per_s": {"100 °C": {"r²SCAN": -11.2, "PBEsol": -8.1, "RPBE": -7.6, "spread": 3.6}, "400 °C": {"r²SCAN": -0.2, "PBEsol": 1.5, "RPBE": 1.8, "spread": 2.0}}, "host_settled_by_eV": {"r²SCAN": 0.3}, "in_r²SCAN": {"start's_distance_from_the_void_Å": 1.9, "at_the_start": {"neighbours": {"Si": {"count": 7, "shortest_Å": 2.34, "mean_Å": 2.44}, "W": {"count": 3, "shortest_Å": 2.96, "mean_Å": 3.0}}, "charge_e": -1.32, "volume_Å³": 17.7, "moment_μB": 0.0, "atoms_near": "Si 1.82 -0.47 1.39; Si -0.64 -2.25 0.07; Si -1.69 1.56 0.57; Si 0.07 1.70 -1.70; Si -0.14 -0.96 -2.24; Si 2.32 0.14 -0.92; Si -1.52 -0.57 2.10; W 0.30 1.26 2.66; W 1.69 -2.30 -0.91; W -2.99 -0.54 -0.02; Si 0.39 3.15 0.78"}, "host_atoms_displaced_over_1_Å_at_the_start": {"Si": 1}, "rise_in_the_cell's_pressure_on_insertion_GPa": 0.84, "estimated_change_at_a_relaxed_volume_eV": {"solution_energy": -0.05, "barrier": -0.01}, "at_the_top": {"neighbours": {"Si": {"count": 8, "shortest_Å": 2.3, "mean_Å": 2.56}, "W": {"count": 4, "shortest_Å": 2.98, "mean_Å": 3.12}}, "charge_e": -1.11, "volume_Å³": 17.2, "moment_μB": 0.0, "atoms_near": "Si 1.96 -0.66 -1.01; Si 0.77 -1.20 1.81; Si -1.12 1.17 -1.67; Si -0.78 -1.38 -1.94; Si -2.34 0.82 0.72; Si 1.94 1.91 -0.11; Si -0.57 2.58 1.04; Si -1.62 -2.41 0.40; W 0.76 -2.84 -0.47; W -0.71 0.65 2.88; W 1.49 1.20 -2.49; Si 1.59 1.72 2.30; W 3.14 -0.08 1.15"}, "moving_most_across_the_top": "the guest", "at_the_end": {"neighbours": {"Si": {"count": 7, "shortest_Å": 2.28, "mean_Å": 2.41}, "W": {"count": 4, "shortest_Å": 2.84, "mean_Å": 3.03}}, "charge_e": -1.4, "volume_Å³": 17.1, "moment_μB": 0.0}, "jump_Å": 1.97, "neighbours_left_behind": 5, "other_atoms_that_moved_over_1_Å": [], "band": [[0.0, 0.0], [0.1, 0.07], [0.3, 0.45], [0.5, 0.97], [0.8, 1.56], [1.2, 1.86], [1.5, 1.69], [1.7, 1.41], [1.8, 1.32], [1.8, 1.39], [2.0, 1.38]], "band's_warnings": ["neb_end_point"], "other_bands'_tops_eV": ["1.86", "2.19 (unfinished)", "2.19 (unfinished)", "2.83 (unfinished)", "2.91 (unfinished)"], "moved_with_spin": false, "rise_in_the_cell's_pressure_from_start_to_top_GPa": 0.07}}, {"cell": 2, "solution_energy_eV": {"r²SCAN": -1.7, "PBEsol": -1.72, "RPBE": -1.55}, "end_over_start_eV": {"r²SCAN": 0.59, "PBEsol": 0.68, "RPBE": 0.54}, "log10_of_the_hop's_rate_per_s": {"100 °C": {"r²SCAN": -11.2, "PBEsol": -13.7, "RPBE": -11.3, "spread": 2.5}, "400 °C": {"r²SCAN": -0.2, "PBEsol": -1.6, "RPBE": -0.3, "spread": 1.4}}, "host_settled_by_eV": {"r²SCAN": 0.11}, "in_r²SCAN": {"start's_distance_from_the_void_Å": 0.7, "at_the_start": {"neighbours": {"Si": {"count": 7, "shortest_Å": 2.39, "mean_Å": 2.51}, "W": {"count": 4, "shortest_Å": 2.89, "mean_Å": 3.05}}, "charge_e": -0.75, "volume_Å³": 16.8, "moment_μB": 0.0, "atoms_near": "Si -2.39 0.11 0.04; Si 0.34 -0.34 -2.36; Si 0.47 -2.27 -0.87; Si -1.01 -1.67 1.56; Si 2.23 -1.10 0.31; Si 0.48 2.14 -1.39; Si 0.44 2.00 1.77; W 1.25 -0.52 2.55; W 2.54 1.46 0.30; W -1.55 0.61 2.61; W -1.84 0.94 -2.51; Si -2.28 2.51 1.16"}, "host_atoms_displaced_over_1_Å_at_the_start": {"Si": 2}, "rise_in_the_cell's_pressure_on_insertion_GPa": 0.33, "estimated_change_at_a_relaxed_volume_eV": {"solution_energy": 0.0, "barrier": -0.01}, "at_the_top": {"neighbours": {"Si": {"count": 7, "shortest_Å": 2.3, "mean_Å": 2.54}, "W": {"count": 6, "shortest_Å": 3.12, "mean_Å": 3.36}}, "charge_e": -0.81, "volume_Å³": 18.1, "moment_μB": 0.0}, "moving_most_across_the_top": "the guest", "at_the_end": {"neighbours": {"Si": {"count": 7, "shortest_Å": 2.36, "mean_Å": 2.46}, "W": {"count": 4, "shortest_Å": 2.69, "mean_Å": 3.06}}, "charge_e": -1.08, "volume_Å³": 16.8, "moment_μB": 0.0}, "jump_Å": 3.59, "neighbours_left_behind": 9, "other_atoms_that_moved_over_1_Å": [], "band": [[0.0, 0.0], [0.1, 0.08], [0.9, 1.06], [1.4, 1.07], [1.6, 1.37], [1.7, 1.44], [2.1, 1.73], [2.6, 1.4], [2.9, 1.14], [3.3, 0.96], [3.6, 0.65]], "other_bands'_tops_eV": ["1.75", "1.75", "2.08", "2.18", "2.18", "2.19 (unfinished)", "2.39 (unfinished)"], "proposed_paths_that_gave_no_band": 2, "moved_with_spin": false, "rise_in_the_cell's_pressure_from_start_to_top_GPa": 0.56}}, {"cell": 2, "took_the_site_of_a_host_atom": "Si", "solution_energy_eV": {"r²SCAN": -2.32, "PBEsol": -2.42, "RPBE": -2.21}, "barrier_eV": {"r²SCAN": 1.99, "PBEsol": 2.08, "RPBE": 1.95}, "top_over_the_element_eV": {"r²SCAN": -0.33, "PBEsol": -0.34, "RPBE": -0.25}, "end_over_start_eV": {"r²SCAN": 1.59, "PBEsol": 1.68, "RPBE": 1.54}, "log10_of_the_hop's_rate_per_s": {"100 °C": {"r²SCAN": -14.0, "PBEsol": -15.2, "RPBE": -13.5, "spread": 1.7}, "400 °C": {"r²SCAN": -1.7, "PBEsol": -2.4, "RPBE": -1.5, "spread": 0.9}}, "in_r²SCAN": {"start's_distance_from_the_void_Å": 2.2, "at_the_start": {"neighbours": {"Si": {"count": 8, "shortest_Å": 2.41, "mean_Å": 2.53}, "W": {"count": 2, "shortest_Å": 2.97, "mean_Å": 3.04}}, "charge_e": -0.8, "volume_Å³": 17.1, "moment_μB": 0.0, "atoms_near": "Si 1.43 -1.88 -0.44; Si -2.35 0.45 0.29; Si -0.67 2.14 1.06; Si -0.03 -0.40 2.45; Si -0.93 -2.30 0.35; Si 1.17 1.64 -1.56; Si 2.26 -0.21 1.35; Si -1.08 0.72 -2.45; W 1.75 2.28 0.77; W -2.30 -1.33 -1.61; Si 3.24 0.59 -0.84; Si -0.24 -2.58 -2.26"}, "host_atoms_displaced_over_1_Å_at_the_start": {"Si": 2}, "rise_in_the_cell's_pressure_on_insertion_GPa": 0.19, "estimated_change_at_a_relaxed_volume_eV": {"solution_energy": 0.0, "barrier": -0.01}, "at_the_top": {"neighbours": {"Si": {"count": 7, "shortest_Å": 2.34, "mean_Å": 2.66}, "W": {"count": 4, "shortest_Å": 3.1, "mean_Å": 3.22}}, "charge_e": -0.59, "volume_Å³": 18.3, "moment_μB": 0.0, "atoms_near": "Si 1.20 1.99 -0.22; Si -1.87 0.63 -1.30; Si 1.13 -1.94 0.83; Si 2.72 0.26 0.46; Si -0.52 -2.62 -0.91; Si 1.08 0.05 -2.71; Si -2.55 0.23 1.53; W -2.71 -1.49 -0.26; Si -1.08 1.93 2.27; W 1.34 1.80 2.25; Si -1.31 -2.41 1.65; W -1.02 -1.18 -2.89; W 0.04 2.33 -2.36"}, "moving_most_across_the_top": "the guest", "at_the_end": {"neighbours": {"Si": {"count": 6, "shortest_Å": 2.35, "mean_Å": 2.5}, "W": {"count": 5, "shortest_Å": 3.05, "mean_Å": 3.26}}, "charge_e": -0.73, "volume_Å³": 18.4, "moment_μB": 0.0}, "jump_Å": 1.97, "neighbours_left_behind": 5, "other_atoms_that_moved_over_1_Å": [], "band": [[0.0, 0.0], [0.1, 0.16], [0.2, 0.44], [0.6, 1.09], [0.9, 1.71], [1.4, 2.06], [1.8, 1.89], [2.0, 1.64], [2.0, 1.53]], "other_bands'_tops_eV": ["2.42 (unfinished)", "2.48 (unfinished)", "2.53 (unfinished)", "2.67 (unfinished)", "3.21 (unfinished)"], "moved_with_spin": false, "rise_in_the_cell's_pressure_from_start_to_top_GPa": 0.39}}, {"cell": 3, "solution_energy_eV": {"r²SCAN": -1.96, "PBEsol": -1.79, "RPBE": -1.76}, "barrier_eV": {"r²SCAN": 1.2, "PBEsol": 1.14, "RPBE": 1.02}, "top_over_the_element_eV": {"r²SCAN": -0.75, "PBEsol": -0.64, "RPBE": -0.73}, "end_over_start_eV": {"r²SCAN": 1.04, "PBEsol": 1.0, "RPBE": 0.9}, "log10_of_the_hop's_rate_per_s": {"100 °C": {"r²SCAN": -3.4, "PBEsol": -2.5, "RPBE": -0.9, "spread": 2.5}, "400 °C": {"r²SCAN": 4.1, "PBEsol": 4.6, "RPBE": 5.5, "spread": 1.4}}, "in_r²SCAN": {"start's_distance_from_the_void_Å": 0.3, "at_the_start": {"neighbours": {"Si": {"count": 9, "shortest_Å": 2.34, "mean_Å": 2.61}, "W": {"count": 3, "shortest_Å": 2.85, "mean_Å": 3.03}}, "charge_e": null, "moment_μB": 0.0, "atoms_near": "Si -1.87 0.97 -1.01; Si 1.38 1.91 0.04; Si 1.72 -1.16 -1.18; Si -1.28 -0.46 2.04; Si 1.05 -1.83 1.36; Si 0.51 1.32 -2.36; W 0.56 1.36 2.44; Si -1.47 -2.38 0.59; Si -2.13 -1.38 -1.34; Si -1.82 1.81 1.46; W -0.05 -1.06 -2.92; W 3.04 -0.07 0.71"}, "host_atoms_displaced_over_1_Å_at_the_start": {"Si": 3, "W": 3}, "rise_in_the_cell's_pressure_on_insertion_GPa": 1.5, "estimated_change_at_a_relaxed_volume_eV": {"solution_energy": -0.06, "barrier": -0.05}, "at_the_top": {"neighbours": {"Si": {"count": 6, "shortest_Å": 2.3, "mean_Å": 2.47}, "W": {"count": 4, "shortest_Å": 2.92, "mean_Å": 3.1}}, "charge_e": -1.09, "volume_Å³": 18.0, "moment_μB": 0.0, "atoms_near": "Si 2.20 0.23 0.61; Si -1.45 -1.46 -1.07; Si -1.27 0.27 1.99; Si -0.13 2.38 -0.48; Si 1.33 0.16 -2.03; W -1.20 0.43 -2.63; Si 0.66 2.18 1.86; W -2.56 1.61 -0.25; Si -0.26 -3.10 0.08; W 1.22 -0.14 2.94; Si -0.60 -2.01 2.49; W 0.57 -2.25 -2.30; Si 2.47 -2.46 -0.71"}, "moving_most_across_the_top": "the guest", "at_the_end": {"neighbours": {"Si": {"count": 6, "shortest_Å": 2.26, "mean_Å": 2.35}, "W": {"count": 3, "shortest_Å": 2.89, "mean_Å": 2.99}}, "charge_e": -1.56, "volume_Å³": 18.7, "moment_μB": 0.0}, "jump_Å": 2.17, "neighbours_left_behind": 7, "other_atoms_that_moved_over_1_Å": [], "band": [[0.0, 0.0], [0.1, 0.16], [0.1, 0.02], [0.3], [0.9, 0.84], [1.6, 1.23], [2.2, 0.63], [2.2, 0.63], [2.2, 0.73], [2.2, 1.12], [2.2, 1.06]], "band's_warnings": ["neb_end_point"], "other_bands'_tops_eV": ["1.33", "1.67 (unfinished)", "1.69 (unfinished)", "1.86 (unfinished)", "2.18 (unfinished)", "2.45 (unfinished)"], "moved_with_spin": false, "rise_in_the_cell's_pressure_from_start_to_top_GPa": 0.55}}, {"cell": 3, "solution_energy_eV": {"r²SCAN": -0.84, "PBEsol": -0.84, "RPBE": -0.77}, "barrier_eV": {"r²SCAN": 0.89, "PBEsol": 0.84, "RPBE": 0.82}, "top_over_the_element_eV": {"r²SCAN": 0.04, "PBEsol": 0.0, "RPBE": 0.06}, "end_over_start_eV": {"r²SCAN": 0.82, "PBEsol": 0.82, "RPBE": 0.79}, "log10_of_the_hop's_rate_per_s": {"100 °C": {"r²SCAN": 0.9, "PBEsol": 1.5, "RPBE": 1.8, "spread": 0.9}, "400 °C": {"r²SCAN": 6.5, "PBEsol": 6.8, "RPBE": 7.0, "spread": 0.5}}, "in_r²SCAN": {"start's_distance_from_the_void_Å": 0.7, "at_the_start": {"neighbours": {"Si": {"count": 6, "shortest_Å": 2.35, "mean_Å": 2.48}, "W": {"count": 6, "shortest_Å": 2.83, "mean_Å": 3.06}}, "charge_e": -0.83, "volume_Å³": 16.6, "moment_μB": 0.0, "atoms_near": "Si 0.62 -2.18 0.64; Si 1.77 1.57 -0.24; Si -0.95 0.76 2.05; Si 0.20 0.44 -2.37; Si -2.46 -0.46 -0.34; Si 1.50 1.13 2.10; W -1.01 -2.19 -1.48; W -0.14 2.84 0.77; W -1.70 -1.85 1.60; W -1.72 1.96 -1.71; W 2.68 -0.09 -1.71; Si 1.50 -2.14 -1.89; W 0.70 -1.12 3.00"}, "host_atoms_displaced_over_1_Å_at_the_start": {}, "rise_in_the_cell's_pressure_on_insertion_GPa": 1.2, "estimated_change_at_a_relaxed_volume_eV": {"solution_energy": -0.04, "barrier": -0.01}, "at_the_top": {"neighbours": {"Si": {"count": 7, "shortest_Å": 2.38, "mean_Å": 2.6}, "W": {"count": 4, "shortest_Å": 2.62, "mean_Å": 2.82}}, "charge_e": -0.79, "volume_Å³": 16.5, "moment_μB": 0.0}, "moving_most_across_the_top": "the guest", "at_the_end": {"neighbours": {"Si": {"count": 7, "shortest_Å": 2.33, "mean_Å": 2.53}, "W": {"count": 5, "shortest_Å": 2.74, "mean_Å": 2.99}}, "charge_e": -0.97, "volume_Å³": 16.7, "moment_μB": 0.0}, "jump_Å": 2.08, "neighbours_left_behind": 5, "other_atoms_that_moved_over_1_Å": ["Si 1.6"], "band": [[0.0, 0.0], [0.3, 0.25], [0.7, 0.4], [1.0, 0.35], [1.3, 0.68], [1.8, 0.85], [2.1, 0.76]], "other_bands'_tops_eV": ["0.85", "0.97", "1.74 (unfinished)", "2.49 (unfinished)"], "moved_with_spin": false, "rise_in_the_cell's_pressure_from_start_to_top_GPa": 0.11}}], "run_times": ["a search for paths on the learned potential PET-MAD-S 1.6 (109 atoms): 4,401 s on 16 vCPUs (Intel Xeon).", "r²SCAN relaxations and elastic bands in our DFT code, for a guest in a void, 16 runs (109 atoms): 33 to 157 s each on one H200.", "searches for saddles and their ends with a learned potential, and not DFT, 8 runs (109 atoms): 93 to 263 s each on one shared H100.", "a search for paths on the learned potential PET-MAD-S 1.6, 4 runs (109 atoms): 1,623 to 2,659 s each on 4 vCPUs (AMD EPYC, AMD EPYC 9755, Intel Xeon).", "searches for lower electronic states, and single points in r²SCAN, PBEsol and RPBE, in our DFT code, 8 runs (108 to 109 atoms): 21 to 74 s each on one H200.", "r²SCAN relaxations and elastic bands in our DFT code, for a guest in a void, 5 runs (109 atoms): 12 to 86 s each on one H100.", "searches for lower electronic states, and single points in r²SCAN, PBEsol and RPBE, in our DFT code, 3 runs (108 to 109 atoms): 26 to 80 s each on one H100.", "r²SCAN relaxation of an element's crystal in our DFT code (2 atoms): 12 s on 8 vCPUs (AMD EPYC).", "PBEsol relaxation of an element's crystal in our DFT code (2 atoms): 9 s on 8 vCPUs (AMD EPYC).", "RPBE relaxation of an element's crystal in our DFT code (2 atoms): 8 s on 8 vCPUs (AMD EPYC)."]}